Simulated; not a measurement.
{"formula": "AgGeTaO5", "space_group": "C2/c", "property": "elastic stiffness", "method": {"name": "r²SCAN, from the stresses under strains of about 1% with the atoms relaxed, at 0 K", "program": "dft", "known_error": "In our tests of r²SCAN on semiconductors and insulators without moments, the bulk modulus was typically 6% from the measured one (167 crystals), and the shear modulus 4%, mostly too high (57)."}, "notes": ["The constants are the independent ones, in Voigt's notation, with x along a and y in the plane of a and b.", "The first three moduli are a polycrystal's, as Hill's means of Reuss's and Voigt's bounds, and they give the sound speeds and the Debye temperature. The hydrostatic bulk modulus is a single crystal's, in the limit of zero pressure. The minimum conductivity is Cahill's estimate of what vibrations alone would carry in the same solid fully disordered, at high temperature, and isn't the crystal's.", "An elastically stable crystal can still have unstable vibrations.", "The values leave out spin–orbit coupling.", "The remaining notes are on the crystal's structure and ground state.", "r²SCAN puts Cu's and Ag's filled d levels too high, so such a compound's gap is typically 0.8 to 1.5 eV too narrow, and can close."], "caution": "Some of these results are doubtful; see the notes after them.", "structure": {"cell": {"a": 6.909, "b": 9.01, "c": 7.466, "beta": 115.14}, "sites": [["Ag", "4e", 0, 0.3285, 0.25], ["Ge", "4e", 0, 0.6841, 0.25], ["Ta", "4a", 0, 0, 0], ["O", "4e", 0, 0.0629, 0.25], ["O", "8f", 0.0953, 0.2036, 0.6129], ["O", "8f", 0.199, 0.4345, 0.9091]], "relaxed_in": "r²SCAN", "starting_structure": "a calculated one from the Open Quantum Materials Database"}, "values": {"bulk_modulus_GPa": 101, "shear_modulus_GPa": 39.4, "young_modulus_GPa": 105, "poisson_ratio": 0.33, "elastically_stable": true, "elastic_constants_GPa": {"C11": 97.0, "C12": 93.9, "C13": 58.6, "C22": 234, "C23": 96.2, "C33": 220, "C44": 18.0, "C55": 90.4, "C66": 30.5, "C15": 27.4, "C25": 23.0, "C35": -28.3, "C46": 1.7}, "density_g_per_cm3": 6.97, "hydrostatic_bulk_modulus_GPa": 85.8, "bulk_modulus_bounds_GPa": [85.8, 117], "shear_modulus_bounds_GPa": [30.7, 48.0], "universal_anisotropy_index": 3.2, "bulk_over_shear_modulus": 2.57, "young_moduli_along_x_y_z_GPa": [50.9, 134, 151], "linear_compressibilities_along_x_y_z_per_TPa": [10.4, -0.27, 1.57], "longitudinal_sound_speed_km_per_s": 4.7, "transverse_sound_speed_km_per_s": 2.38, "mean_sound_speed_km_per_s": 2.66, "debye_temperature_K": 336, "minimum_lattice_thermal_conductivity_W_per_m_K": 0.94}, "ground_state": {"method": "r²SCAN", "program": "dft", "energy_above_hull_meV_per_atom": 9, "magnetic_order": "none"}, "notes_on_the_results": {"notes": ["The crystal is so anisotropic that its polycrystal's moduli are only a rough guide."]}, "run_times": {"this_property": ["r²SCAN relaxation in a fixed cell for the elastic constants, 9 runs (16 atoms, 100 k-points): from 9 s (1 step) to 45 s (7 steps) on 16 vCPUs (AMD EPYC), summing to 4.0 min."]}}